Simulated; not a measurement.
{"material": "ZnO with Hf on 2.08% of the cation sites and compensating vacancies on 2.08% of the cation sites, stress-free", "wanted": "its permittivity, stiffness and piezoelectric constants", "series": ["ZnO with 1 X on cation sites and 1 cation vacancy, in a cell of 48 formula units, stress-free: the element X changes", "ZnO with n Hf on cation sites and n cation vacancies, in a cell of 48 formula units, stress-free: the number n changes"], "method": "Plane-wave PAW DFT in our DFT code, at 0 K, in a neutral periodic cell of 48 formula units, Zn46HfO48, with a smooth cutoff centred at 570 eV (510 in HSE06). Structures were searched with the learned potential PET-MAD, and relaxed on the forces of r²SCAN+rVV10. The cations are in one fixed quasi-random arrangement. Vacancies and guest anions are on the lowest sites that a search of the stress-free phase found. The cell's a and c are relaxed, and it keeps its hexagonal shape. Values in r²SCAN, PBEsol, LDA and HSE06 are each relaxed again in that functional, on its own lattice. Gaps are between the last filled and the first empty level on four k-points that include Γ, after a search for lower electronic states. Optical permittivities and Born charges are by perturbation theory, on k-points that our DFT code refines. The ions' harmonic response, the stiffness and the Berry phases are by finite differences on a shifted 2×2×2 k-mesh, and in HSE06 on those four points.", "definitions": "Permittivities are relative and at fixed strain, stiffnesses are at fixed field, and piezoelectric constants are the proper ones. All are those of one domain, with no part from moving walls, hopping defects or a change of phase. Axis 3 is c, from a cation to the anion that it bonds along c, and the tensors are averaged about it. d33f = e33/C33 and e31f = e31 − e33·C13/C33 are a clamped film's, kt² = e33²/(e33² + ε₀·ε33·C33), and the sound speed is the longitudinal one at open circuit. The effective polar frequency is that at which one vibration with all the Born charges' strength would give the ions' part of the permittivity. The shifts are means along axis 3, for a field or a strain along it, and linearity is tested only there. Coordinations are Hoppe's effective ones.", "known_errors": ["Mean errors of r²SCAN+rVV10 against measurements at room temperature, with marks that were set beforehand: undoped wurtzites' stiffness, 5% on 15 values (mark 10%); undoped wurtzites' piezoelectric constants, 17% on 6 values (mark 20%); undoped wurtzites' static permittivity, 8% on 5 values (mark 15%); d33 in wurtzite alloys other than AlScN, 57% on 4 values (mark 30%), which misses; their gain in d33, 37% on 6 changes with doping (mark 50%); wurtzites' optical permittivity, 12% on 11 values (mark 10%) and 37% on 5 changes with doping (mark 50%), which misses.", "For ZnO and its alloys alone, the sizes were off by these amounts: static permittivity +12 to +18% (2 values); constants e +9 to +43% (3 values); constants d +71 to +122% (2 values); stiffness −19 to +14% (5 values); optical permittivity +13 to +20% (7 values).", "Most alloys' measured values are films' or resonators', and laboratories differ by up to about half, so that error may not all be the method's. Strained films, GaN's piezoelectric constants and hosts other than AlN, GaN and ZnO weren't checked against measurements.", "Against denser k-meshes, in three alloys, the semilocal permittivities, stiffnesses and e33 moved by 0.2% at most, and the shears' e by under 2%.", "In 8 polar cells VASP, along our DFT code's patterns of shifts, differed on average by 12.6% in the ions' part of ε33, 1.2% in e33 and 0.3% in C33.", "In 12 nitride alloys, the standard deviation between two or three quasi-random arrangements was 0 to 8% in e33, 1 to 12% in d33f and 0 to 5% in ε33."], "doubts": ["Some of these results are doubtful; see the notes after them."], "phases": {"wurtzite": {"static_permittivity_33": {"r²SCAN+rVV10": 10.4, "r²SCAN": 10.44, "PBEsol": 11.45, "LDA": 10.72, "HSE06": 9.79}, "static_permittivity_11": {"r²SCAN+rVV10": 8.85, "r²SCAN": 8.94, "PBEsol": 10.1, "LDA": 9.49, "HSE06": 8.28}, "optical_permittivity_33": {"r²SCAN+rVV10": 4.37, "r²SCAN": 4.32, "PBEsol": 5.15, "LDA": 4.98, "HSE06": 3.75}, "optical_permittivity_11": {"r²SCAN+rVV10": 4.32, "r²SCAN": 4.27, "PBEsol": 5.16, "LDA": 4.97, "HSE06": 3.69}, "e33_C_per_m2": {"r²SCAN+rVV10": 1.58, "r²SCAN": 1.47, "PBEsol": 1.42, "LDA": 1.51, "HSE06": 1.33}, "e31_C_per_m2": {"r²SCAN+rVV10": -0.57, "r²SCAN": -0.54, "PBEsol": -0.54, "LDA": -0.58, "HSE06": -0.48}, "e15_C_per_m2": {"r²SCAN+rVV10": -0.49, "r²SCAN": -0.46, "PBEsol": -0.46, "LDA": -0.49, "HSE06": -0.4}, "d33_pm_per_V": {"r²SCAN+rVV10": 17.0, "r²SCAN": 14.9, "PBEsol": 14.5, "LDA": 14.6, "HSE06": 12.3}, "d31_pm_per_V": {"r²SCAN+rVV10": -7.3, "r²SCAN": -6.5, "PBEsol": -6.4, "LDA": -6.6, "HSE06": -5.2}, "d15_pm_per_V": {"r²SCAN+rVV10": -13.8, "r²SCAN": -12.4, "PBEsol": -13.1, "LDA": -13.6, "HSE06": -9.6}, "d33f_pm_per_V": {"r²SCAN+rVV10": 8.54, "r²SCAN": 7.83, "PBEsol": 7.61, "LDA": 7.42, "HSE06": 7.02}, "e31f_C_per_m2": {"r²SCAN+rVV10": -1.49, "r²SCAN": -1.34, "PBEsol": -1.3, "LDA": -1.41, "HSE06": -1.15}, "thickness_coupling_kt2_percent": {"r²SCAN+rVV10": 12.8, "r²SCAN": 11.1, "PBEsol": 9.6, "LDA": 10.5, "HSE06": 9.7}, "C33_GPa": {"r²SCAN+rVV10": 186, "r²SCAN": 188, "PBEsol": 186, "LDA": 203, "HSE06": 189}, "C11_GPa": {"r²SCAN+rVV10": 199, "r²SCAN": 197, "PBEsol": 190, "LDA": 207, "HSE06": 201}, "C12_GPa": {"r²SCAN+rVV10": 127, "r²SCAN": 122, "PBEsol": 117, "LDA": 131, "HSE06": 115}, "C13_GPa": {"r²SCAN+rVV10": 107, "r²SCAN": 102, "PBEsol": 99, "LDA": 112, "HSE06": 96}, "C44_GPa": {"r²SCAN+rVV10": 36, "r²SCAN": 37, "PBEsol": 35, "LDA": 36, "HSE06": 42}, "sound_speed_along_c_km_per_s": {"r²SCAN+rVV10": 6.05, "r²SCAN": 6.06, "PBEsol": 5.97, "LDA": 6.15, "HSE06": 6.07}, "gap_eV": {"r²SCAN+rVV10": 1.04, "r²SCAN": 1.07, "PBEsol": 0.55, "LDA": 0.63, "HSE06": 2.27}, "lattice_constants_A": {"r²SCAN+rVV10": [3.239, 5.178], "r²SCAN": [3.249, 5.198], "PBEsol": [3.242, 5.202], "LDA": [3.2, 5.141], "HSE06": [3.263, 5.212]}, "what_explains_them_in_r²SCAN+rVV10": {"c_over_a": 1.599, "mean_u": 0.3872, "least_and_most_buckling_of_a_column_A": [0.08, 0.62], "volume_per_cation_site_A3": 23.53, "density_g_per_cm3": 5.814, "by_element": {"Zn": {"coordination": 4.0, "bond_A": 1.965, "bader_charge_e": 1.29, "born_charge_11_33_e": [2.08, 2.13], "shift_against_O_pm_per_MV_per_cm": 0.37, "shift_against_O_pm_per_percent_of_strain": 1.52}, "Hf": {"coordination": 4.7, "bond_A": 2.022, "bader_charge_e": 2.61, "born_charge_11_33_e": [3.89, 4.76], "shift_against_O_pm_per_MV_per_cm": 0.36, "shift_against_O_pm_per_percent_of_strain": 1.98}, "O": {"coordination": 3.9, "bond_A": 1.967, "bader_charge_e": -1.29, "born_charge_11_33_e": [-2.08, -2.14]}}, "vacancies'_and_guest_anions'_sites": [{"what": "cation vacancy", "bonded_sites": ["O", "O", "O", "O"], "nearest_dopant_A": 5.2}], "effective_polar_frequency_11_33_per_cm": [395, 352], "ions'_part_of_the_permittivity_33": {"linear": 6.02, "between fields of ±1 MV/cm": 6.03}, "with_the_ions_clamped": {"e33_C_per_m2": -0.63, "C33_GPa": 307}, "ions'_part_of_e33_C_per_m2": {"linear": 2.21, "between strains of ±0.5%": 2.21}}}}, "changes": {"from": "ZnO, stress-free", "the wurtzite phase's static permittivity along c": {"r²SCAN+rVV10": 0.88, "r²SCAN": 0.79, "PBEsol": 0.59, "LDA": 0.61, "HSE06": 0.75, "methods_agree_on_the_sign": "yes"}, "the wurtzite phase's e33, in C/m²": {"r²SCAN+rVV10": 0.25, "r²SCAN": 0.21, "PBEsol": 0.17, "LDA": 0.19, "HSE06": 0.17, "methods_agree_on_the_sign": "yes"}, "the wurtzite phase's d33 with its plane clamped, in pm/V": {"r²SCAN+rVV10": 2.59, "r²SCAN": 2.12, "PBEsol": 1.86, "LDA": 1.91, "HSE06": 1.72, "methods_agree_on_the_sign": "yes"}, "the wurtzite phase's thickness coupling kt², in %": {"r²SCAN+rVV10": 4.2, "r²SCAN": 3.3, "PBEsol": 2.7, "LDA": 3.0, "HSE06": 2.6, "methods_agree_on_the_sign": "yes"}, "the wurtzite phase's C33, in GPa": {"r²SCAN+rVV10": -37, "r²SCAN": -33, "PBEsol": -31, "LDA": -36, "HSE06": -30, "methods_agree_on_the_sign": "yes"}}, "r²SCAN+rVV10_structure_of_the_wurtzite_phase": {"cell_A": [[9.717, 0.0, 0.0], [0.0, 11.22, 0.0], [0.0, 0.0, 10.357]], "fractional_positions": {"Zn": "0.0042 0.0010 0.9973; 0.1675 0.2478 0.9976; 0.9995 0.1672 0.2507; 0.1657 0.4177 0.2496; 0.9927 0.0007 0.5047; 0.1611 0.2569 0.5044; 0.9995 0.1668 0.7527; 0.1668 0.4159 0.7533; 0.9990 0.5003 0.0010; 0.1686 0.7510 0.9969; 0.9987 0.6664 0.2490; 0.1626 0.9138 0.2327; 0.9981 0.5000 0.5023; 0.1631 0.7421 0.5043; 0.0003 0.6676 0.7535; 0.1692 0.9177 0.7595; 0.4991 0.2478 0.9976; 0.3333 0.1718 0.2336; 0.5010 0.4177 0.2496; 0.5056 0.2569 0.5044; 0.3333 0.1642 0.7592; 0.4999 0.4159 0.7533; 0.3333 0.4968 0.0006; 0.4981 0.7510 0.9969; 0.3333 0.6650 0.2498; 0.5041 0.9138 0.2327; 0.3333 0.5006 0.5015; 0.5036 0.7421 0.5043; 0.3333 0.6656 0.7527; 0.4975 0.9177 0.7595; 0.6625 0.0010 0.9973; 0.8333 0.2509 0.0024; 0.6672 0.1672 0.2507; 0.8333 0.4169 0.2513; 0.6740 0.0007 0.5047; 0.8333 0.2493 0.5013; 0.6671 0.1668 0.7527; 0.8333 0.4171 0.7518; 0.6677 0.5003 0.0010; 0.8333 0.7524 0.9991; 0.6679 0.6664 0.2490; 0.8333 0.9169 0.2477; 0.6685 0.5000 0.5023; 0.8333 0.7497 0.5022; 0.6664 0.6676 0.7535; 0.8333 0.9171 0.7551", "Hf": "0.3333 0.0001 0.4733", "O": "0.9993 0.0017 0.1915; 0.1644 0.2510 0.1916; 0.0014 0.1658 0.4422; 0.1660 0.4196 0.4408; 0.0009 0.0000 0.6925; 0.1669 0.2489 0.6921; 0.9979 0.1684 0.9421; 0.1645 0.4177 0.9427; 0.9991 0.4999 0.1922; 0.1671 0.7475 0.1911; 0.9978 0.6655 0.4402; 0.1588 0.9120 0.4450; 0.0004 0.5004 0.6921; 0.1676 0.7505 0.6922; 0.9985 0.6656 0.9428; 0.1590 0.9119 0.9418; 0.3333 0.0003 0.2604; 0.5022 0.2510 0.1916; 0.3333 0.1754 0.4452; 0.5006 0.4196 0.4408; 0.3333 0.0000 0.6716; 0.4997 0.2489 0.6921; 0.3333 0.1760 0.9414; 0.5022 0.4177 0.9427; 0.3333 0.4988 0.1922; 0.4996 0.7475 0.1911; 0.3333 0.6681 0.4413; 0.5078 0.9120 0.4450; 0.3333 0.4990 0.6913; 0.4990 0.7505 0.6922; 0.3333 0.6627 0.9422; 0.5077 0.9118 0.9418; 0.6674 0.0017 0.1915; 0.8333 0.2504 0.1937; 0.6652 0.1658 0.4422; 0.8333 0.4152 0.4422; 0.6658 0.0000 0.6925; 0.8333 0.2503 0.6910; 0.6688 0.1684 0.9421; 0.8333 0.4164 0.9418; 0.6676 0.4999 0.1922; 0.8333 0.7507 0.1911; 0.6689 0.6655 0.4402; 0.8333 0.9154 0.4393; 0.6662 0.5004 0.6921; 0.8333 0.7508 0.6920; 0.6682 0.6656 0.9428; 0.8333 0.9190 0.9438"}}, "notes_on_the_results": {"doubts": ["In PBEsol the wurtzite phase's gap is under 0.6 eV, where a functional's error in the gap can weigh heavily on the responses."]}, "run_times": ["one phase's search with PET-MAD, and its r²SCAN+rVV10 relaxations in our DFT code, 2 runs (95 atoms): 664 to 1,347 s each on 8 vCPUs (Intel Xeon).", "r²SCAN+rVV10 relaxations and responses to fields and strains, for 1 phase, in our DFT code (95 atoms): 5,408 s on 16 vCPUs (Intel Xeon).", "the phases relaxed again in r²SCAN, in our DFT code, with steps from PET-MAD (95 atoms): 61 s on 8 vCPUs (Intel Xeon).", "r²SCAN relaxations and responses to fields and strains, for 1 phase, in our DFT code (95 atoms): 8,351 s on 16 vCPUs (Intel Xeon).", "the phases relaxed again in PBEsol, in our DFT code, with steps from PET-MAD (95 atoms): 60 s on 8 vCPUs (Intel Xeon).", "PBEsol relaxations and responses to fields and strains, for 1 phase, in our DFT code (95 atoms): 2,508 s on 16 vCPUs (Intel Xeon).", "the phases relaxed again in LDA, in our DFT code, with steps from PET-MAD (95 atoms): 84 s on 8 vCPUs (Intel Xeon).", "LDA relaxations and responses to fields and strains, for 1 phase, in our DFT code (95 atoms): 3,180 s on 16 vCPUs (Intel Xeon).", "HSE06 relaxations and responses to fields and strains, for 1 phase, in our DFT code (95 atoms): 8,908 s on 16 vCPUs (AMD EPYC)."]}